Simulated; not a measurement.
{"material": "Au(111) on ZrSiO₄(101) (zircon structure)", "family": "metal films on oxides and halides", "design": {"metal": "Au(111)", "substrate": "ZrSiO4(101)"}, "interface": "Au(111) on ZrSiO₄(101) (zircon structure)", "metal_structure": "fcc", "model": "A clean film on a clean face, at 0 K. It is strained to a common cell with at least six of its atoms to a layer, and never to a smaller one or a multiple of that, even where the two lattices match, so it usually meets the face at many different sites. The work of adhesion is the work to part them, or twice the metal's surface energy if that is less. The contact angle follows from it by the Young–Dupré equation.", "method": "r²SCAN+rVV10 with PAW at 450 eV, in the DFT code. The learned potential PET-MAD searched for the face's reconstruction and the film's placing, and DFT relaxed the lowest that it found, with the ceramic's lower half held and the film's outer layers rigid. There is no dipole correction. Each material's crystal and surface energy, and an insulator's band edges, were calculated once beforehand, and aren't among this design's timed runs.", "check_against_measurements": {"summary": "The work of adhesion was compared with published wetting, mostly read at second hand (Harding 1970, Ogino 1973, Li 1992, Gladkikh 2015, and others). Nearly all is of liquid drops, whose works were divided by 0.78, the median ratio of the liquids' measured tensions to the calculated surface energies. On 46 pairs, changes were 0.73 J/m² off, against 0.84 for predicting none, but changes of substrate alone were no better than predicting none, and Fe, Co and Ni on silica came out about 1 J/m² too low. So the least change is supported only for a change of metal. A single contact angle, fitted to all pairs, does better, at 0.60. Pairs that reacted in the laboratory were left out, though some are allowed here, such as Ti on MgO. The angle was not scored, and the height and the barrier are unchecked. Three pairs that were found later, on Y₂O₃ and BaTiO₃, were missed by 0.4 to 0.6 J/m², and leave those figures nearly as they are. Only 16 of the listed crystals were compared, so the rest are unchecked, as are films of Sb, Bi and compounds.", "properties": {"work of adhesion": {"bar": "missed, with an error in a change of 0.73 J/m² where at most 0.45 was allowed, and 73% of signs right where 80% were needed", "least_change_taken_as_resolved": "0.8 J/m²"}}, "failed": {"a work of adhesion's change between two substrates": "an error in a change of 0.68 J/m², against a bar of 0.45 and 0.60 for predicting no change"}}, "work_of_adhesion_J_per_m2": 0.89, "work_to_part_J_per_m2": 0.89, "work_to_part_before_sides_relax_J_per_m2": 0.95, "work_to_part_by_PET_MAD_J_per_m2": 0.51, "given_back_as_sides_relax_J_per_m2": {"film": 0.01, "ceramic": 0.05}, "contact_angle_degrees": 106, "metal_surface_energy_J_per_m2": 1.22, "ceramic_surface_energy_mean_of_both_faces_J_per_m2": 1.92, "first_layer_above_highest_ceramic_atom_angstrom": 2.56, "first_layer_to_nearest_ceramic_atom": {"Au–Zr": {"least_angstrom": 2.93, "mean_angstrom": 3.33, "film_atoms": 8, "film_atoms_near_the_least": 5, "near_means_within_angstrom": 0.35}, "Au–O": {"least_angstrom": 2.53, "mean_angstrom": 2.94, "film_atoms": 8, "film_atoms_near_the_least": 2, "near_means_within_angstrom": 0.35}, "Au–Si": {"least_angstrom": 3.55, "mean_angstrom": 3.95, "film_atoms": 8, "film_atoms_near_the_least": 4, "near_means_within_angstrom": 0.35}}, "in_the_top_angstrom_of_a_cell_of_the_bare_face": "4 O, 1 Zr and 1 Si", "area_angstrom2": 58.9, "film_principal_strains": [0.0621, -0.0479], "angle_as_laid_between_film_shortest_in_plane_bond_and_face_shortest_repeat_degrees": 0.0, "k_mesh": [5, 3, 1], "electron_barrier_with_HSE06_edges_eV": 3.74, "ceramic_HSE06_gap_on_its_mesh_eV": 6.51, "barrier_range_over_the_middle_atoms_eV": 0.67, "barrier_definition": "The bulk's HSE06 conduction edge, lined up on the electrostatic potential at the slab's middle atoms, less the slab's r²SCAN+rVV10 Fermi level. The range is the span of those atoms' line-ups. That span is between single sites of a thin, relaxed slab, and isn't the mean's error. In 173 test designs the innermost atoms alone moved the mean by at most about 0.25 eV.", "bulk_HSE06_and_r2SCAN_edges_seconds_on_16_CPUs": 24, "structure_relaxed_by_PET_MAD": {"cell_angstrom": [[5.548, 0.0, 0.0], [2.322, 10.616, 0.0], [0.0, 0.0, 28.054]], "elements": ["Zr", "Zr", "O", "O", "O", "O", "O", "O", "O", "O", "Si", "Si", "Si", "Si", "O", "O", "O", "O", "O", "O", "O", "O", "Zr", "Zr", "Zr", "Zr", "O", "O", "O", "O", "O", "O", "O", "O", "Si", "Si", "Si", "Si", "O", "O", "O", "O", "O", "O", "O", "O", "Zr", "Zr", "Au", "Au", "Au", "Au", "Au", "Au", "Au", "Au", "Au", "Au", "Au", "Au", "Au", "Au", "Au", "Au", "Au", "Au", "Au", "Au", "Au", "Au", "Au", "Au", "Au", "Au", "Au", "Au", "Au", "Au", "Au", "Au"], "positions_angstrom": [[0.808, 1.458, 5.588], [4.743, 6.766, 5.588], [1.8, 3.21, 5.5], [5.735, 8.518, 5.5], [3.356, 5.307, 5.5], [7.29, 10.615, 5.5], [4.733, 2.661, 5.89], [3.12, 7.969, 5.89], [2.374, 0.297, 6.271], [6.309, 5.605, 6.271], [2.102, 4.612, 6.243], [6.036, 9.92, 6.243], [4.793, 2.616, 7.475], [3.18, 7.924, 7.475], [0.576, 1.629, 7.636], [4.51, 6.937, 7.636], [2.226, 4.519, 7.909], [6.161, 9.827, 7.909], [3.516, 2.037, 8.271], [1.903, 7.345, 8.271], [4.976, 4.005, 8.271], [3.363, 9.313, 8.271], [2.096, 0.502, 8.592], [6.031, 5.81, 8.592], [3.192, 3.802, 9.673], [7.128, 9.111, 9.664], [0.331, 0.289, 10.014], [4.263, 5.594, 10.014], [1.793, 2.254, 10.027], [5.724, 7.56, 10.024], [1.462, 5.076, 10.376], [5.416, 10.386, 10.337], [4.718, 2.69, 10.662], [3.094, 7.976, 10.654], [0.484, 1.697, 10.806], [4.419, 7.0, 10.806], [1.601, 4.982, 12.03], [5.528, 10.295, 11.99], [2.938, 4.015, 12.008], [6.855, 9.313, 12.0], [0.538, 1.635, 12.4], [4.47, 6.942, 12.402], [5.901, 4.3, 12.795], [4.25, 9.629, 12.693], [3.445, 1.093, 12.718], [1.839, 6.394, 12.777], [4.46, 2.835, 12.783], [2.858, 8.174, 12.766], [11.378, 9.221, 15.437], [8.595, 9.259, 15.478], [12.67, 11.874, 15.452], [9.893, 11.887, 15.389], [8.387, 14.58, 15.354], [11.158, 14.511, 15.398], [7.314, 6.596, 15.359], [10.089, 6.582, 15.381], [11.5, 7.53, 17.791], [8.724, 7.519, 17.804], [7.214, 10.211, 17.843], [9.99, 10.213, 17.823], [8.496, 12.893, 17.774], [11.262, 12.864, 17.822], [9.765, 15.521, 17.774], [12.544, 15.509, 17.785], [6.052, 5.842, 20.187], [8.826, 5.842, 20.187], [7.326, 8.496, 20.187], [10.1, 8.496, 20.187], [8.6, 11.15, 20.187], [11.374, 11.15, 20.187], [9.874, 13.804, 20.187], [12.648, 13.804, 20.187], [11.449, 9.381, 22.554], [8.676, 9.381, 22.554], [12.723, 12.035, 22.554], [9.95, 12.035, 22.554], [8.45, 14.689, 22.554], [11.224, 14.689, 22.554], [7.402, 6.727, 22.554], [10.176, 6.727, 22.554]]}, "structure_relaxed_by_DFT": {"cell_angstrom": [[5.548, 0.0, 0.0], [2.322, 10.616, 0.0], [0.0, 0.0, 28.054]], "elements": ["Zr", "Zr", "O", "O", "O", "O", "O", "O", "O", "O", "Si", "Si", "Si", "Si", "O", "O", "O", "O", "O", "O", "O", "O", "Zr", "Zr", "Zr", "Zr", "O", "O", "O", "O", "O", "O", "O", "O", "Si", "Si", "Si", "Si", "O", "O", "O", "O", "O", "O", "O", "O", "Zr", "Zr", "Au", "Au", "Au", "Au", "Au", "Au", "Au", "Au", "Au", "Au", "Au", "Au", "Au", "Au", "Au", "Au", "Au", "Au", "Au", "Au", "Au", "Au", "Au", "Au", "Au", "Au", "Au", "Au", "Au", "Au", "Au", "Au"], "positions_angstrom": [[0.808, 1.458, 5.588], [4.743, 6.766, 5.588], [1.8, 3.21, 5.5], [5.735, 8.518, 5.5], [3.356, 5.307, 5.5], [7.29, 10.615, 5.5], [4.733, 2.661, 5.89], [3.12, 7.969, 5.89], [2.374, 0.297, 6.271], [6.309, 5.605, 6.271], [2.102, 4.612, 6.243], [6.036, 9.92, 6.243], [4.793, 2.616, 7.475], [3.18, 7.924, 7.475], [0.576, 1.629, 7.636], [4.51, 6.937, 7.636], [2.226, 4.519, 7.909], [6.161, 9.827, 7.909], [3.516, 2.037, 8.271], [1.903, 7.345, 8.271], [4.976, 4.005, 8.271], [3.363, 9.313, 8.271], [2.096, 0.502, 8.592], [6.031, 5.81, 8.592], [3.192, 3.804, 9.66], [7.128, 9.112, 9.653], [0.333, 0.289, 10.009], [4.266, 5.594, 10.01], [1.793, 2.258, 10.021], [5.725, 7.563, 10.02], [1.463, 5.083, 10.378], [5.417, 10.392, 10.339], [4.72, 2.687, 10.656], [3.099, 7.974, 10.65], [0.488, 1.695, 10.797], [4.424, 6.997, 10.8], [1.61, 4.984, 12.03], [5.537, 10.298, 11.99], [2.944, 4.017, 12.007], [6.865, 9.319, 11.995], [0.542, 1.633, 12.395], [4.478, 6.938, 12.401], [5.908, 4.301, 12.802], [4.267, 9.625, 12.71], [3.447, 1.094, 12.734], [1.849, 6.398, 12.784], [4.468, 2.837, 12.761], [2.869, 8.179, 12.747], [11.362, 9.237, 15.371], [8.579, 9.279, 15.455], [12.682, 11.862, 15.408], [9.905, 11.915, 15.313], [8.418, 14.576, 15.303], [11.191, 14.527, 15.374], [7.323, 6.613, 15.314], [10.094, 6.587, 15.32], [11.502, 7.524, 17.71], [8.731, 7.514, 17.732], [7.206, 10.202, 17.775], [9.99, 10.219, 17.74], [8.506, 12.881, 17.705], [11.27, 12.853, 17.746], [9.77, 15.516, 17.702], [12.553, 15.508, 17.717], [6.046, 5.829, 20.066], [8.82, 5.829, 20.066], [7.32, 8.483, 20.066], [10.094, 8.483, 20.066], [8.594, 11.137, 20.066], [11.368, 11.137, 20.066], [9.868, 13.791, 20.066], [12.642, 13.791, 20.066], [11.443, 9.368, 22.434], [8.67, 9.368, 22.434], [12.717, 12.022, 22.434], [9.944, 12.022, 22.434], [8.444, 14.676, 22.434], [11.217, 14.676, 22.434], [7.396, 6.714, 22.434], [10.169, 6.714, 22.434]]}, "run_times": ["search of a film's placings with PET-MAD (80 atoms): 63 s on 16 vCPUs (AMD EPYC).", "r²SCAN+rVV10 relaxation of a slab, 5 runs (32 to 80 atoms): 61 to 223 s each on 16 vCPUs (AMD EPYC).", "r²SCAN+rVV10 levels of a slab (80 atoms): 89 s on 16 vCPUs (AMD EPYC)."]}